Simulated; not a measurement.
{"formula": "NiPa2O6", "space_group": "Pnnm", "property": "refractive index and optical absorption", "method": {"name": "r²SCAN+U by independent particles, moved to HSE06's gap, without excitons, local fields, phonons or spin–orbit coupling", "program": "dft", "known_error": "We have no test on magnets, and in our tests on 54 other crystals with direct gaps over 1.2 eV, it missed the refractive index measured below the gap by 3% on average."}, "notes": ["In a magnet one shift for all transitions is crude, and those within an ion's own shell, which colour many such crystals, are missing. If p, d or f levels of Pa form a band edge, spin–orbit coupling mixes them, which can brighten a weak or forbidden transition, though not one that parity forbids, and can shrink the spread between polarisations. r²SCAN+U misplaces the f levels of Pa, so the transitions from or to them are unreliable.", "Spin–orbit coupling, which is left out, narrows the band gap by an estimated 0.30 eV, and may move the onsets by as much.", "The onsets share the error of HSE06's gap. In our tests on 44 magnetic insulators of 3d metals, HSE06 missed the measured gap, mostly an edge of absorption, by 0.7 eV on average, and was usually too wide.", "The remaining notes are on the crystal's structure and ground state.", "Few compounds of Pa have been made, so a missing competing phase is likelier than usual.", "In our tests on oxides of divalent Mn or Ni, the gap in r²SCAN with a U was mostly too narrow, by up to 1.8 eV.", "With spin–orbit coupling a gap in r²SCAN+U is usually too narrow, so it needn't be nearer the real one than the gap without.", "r²SCAN+U can choose the wrong magnetic order, or give one to a crystal that really has none."], "caution": "The crystal's structure or ground state is in some doubt; see the notes after the results.", "structure": {"cell": {"a": 5.391, "b": 5.474, "c": 9.049}, "sites": [["Ni", "2a", 0, 0, 0], ["Pa", "4f", 0, 0.5, 0.1941], ["O", "4g", 0.1763, 0.3347, 0], ["O", "8h", 0.2172, 0.8402, 0.1675]], "relaxed_in": "r²SCAN+U (U = 2.4 eV on Ni)", "starting_structure": "a calculated one from the Alexandria database"}, "values": {"refractive_index_at_long_wavelengths": 2.03, "electronic_permittivity": 4.14, "refractive_index_at_589_nm": 2.08, "refractive_index_at_589_nm_by_polarisation": {"along a": 2.05, "along b": 2.1, "along c": 2.1}, "birefringence_at_long_wavelengths": 0.049, "birefringence_at_589_nm": 0.053, "abbe_number": 30, "onset_of_direct_absorption_at_1_per_μm_eV": 4.59, "onset_above_band_gap_eV": 0.04, "onset_of_direct_absorption_at_10_per_μm_eV": 4.9, "direct_absorption_at_589_nm_per_μm": 0, "efficiency_of_an_ideal_solar_cell_0.5_μm_thick_by_direct_absorption_percent": 0.0}, "ground_state": {"method": "r²SCAN+U", "program": "dft", "energy_above_hull_meV_per_atom": 84, "magnetic_order": "antiferromagnetic"}, "notes_on_the_results": {"notes": ["Every transition is moved up by 1.42 eV, which makes the least direct gap 4.56 eV, as in HSE06. That is also its band gap, to within 0.02 eV.", "The transition across r²SCAN+U's least direct gap is forbidden or nearly so: its Kane energy 2|p|²/m is under 0.01 eV. The first transition at that point whose mean Kane energy is 1 eV or more lies 1.87 eV higher.", "Some polarisation reaches 1 per μm at 4.57 eV, and at 4.82 eV all of them do, a spread of 0.25 eV. By axis, it is first reached at 4.82 eV along a, 4.57 eV along b and 4.59 eV along c.", "Up to 12 eV, the mean ε₂, smoothed by 0.1 eV, has peaks of 4.3 at 6.7 eV and 4.1 at 10.2 eV.", "The remaining notes are on the crystal's structure and ground state.", "The ground state's band edges weren't searched for again with spin–orbit coupling, so its gap with that may be too wide."]}, "run_times": {"this_property": ["HSE06 single point with band energies (36 atoms, 12 k-points, bands at 6 k-points, spin-polarised): 18 min on 16 vCPUs (Intel Xeon).", "r²SCAN+U single point with independent-particle optics, 2 runs (36 atoms, 72 k-points, spin-polarised): 80 s (1 k-point for the optics, 174 empty bands) and 74 min (228 empty bands, k·p interpolation between the k-points) on 16 vCPUs.", "Together these used 25 vCPU-hours."]}}